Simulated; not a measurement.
{"formula": "TiN", "space_group": "Fm-3m", "property": "the optical frequencies, with the atoms that move in each", "method": {"name": "lattice dynamics at Γ, starting from the crystal as relaxed in BLYP", "program": "our DFT code", "run_in": "BLYP", "as_run": ["Our DFT code calculated the vibrations at Γ by perturbation theory in BLYP, for the relaxed crystal."], "in_general": "The harmonic frequencies at the zone centre of the primitive cell are calculated in the ground state's own method and magnetic order, for a metal or an insulator. They leave out the longitudinal shift, anharmonicity and the rest of the zone, so they can't show that a crystal is stable. Against 15 or more crystals' measurements, r²SCAN's and HSE06's highest frequency was typically 2 or 3% off, more if soft. Our DFT code gives the force constants, or VASP the forces on displaced atoms, from which our own scripts take them. The scripts impose the crystal's symmetry and the acoustic sum rule, and find the modes."}, "notes": ["Our DFT code calculated the vibrations at Γ by perturbation theory in BLYP, for the relaxed crystal."], "structure": {"cell": {"a": 4.294}, "sites": [["Ti", "4a", 0, 0, 0], ["N", "4b", 0.5, 0.5, 0.5]], "relaxed_in": "BLYP", "starting_structure": "a measured one from the Crystallography Open Database"}, "values": {"lowest_optical_vibration_at_Γ_in_cm⁻¹": 469, "highest_vibration_at_Γ_without_the_longitudinal_shift_in_cm⁻¹": 469}, "notes_on_the_results": {"notes": ["Optical vibrations at Γ in cm⁻¹: 469 (×3). Its kinetic energy is 77% N and 23% Ti.", "Each element's frequency in cm⁻¹, if one of its atoms moved in every primitive cell, all in step, with the other atoms held, as a root mean square over sites and directions: Ti 223 and N 413. That leaves out the forces between an atom and its own copies, the nearest 3.0 Å away, so an atom that moved alone could be far faster. The root mean square of all the frequencies at Γ, with the three acoustic ones as zero, is 332 cm⁻¹."]}, "run_times": {"this_calculation": ["Our DFT code, BLYP DFPT Γ-point phonons with their ground state (2 atoms, 22×22×22 k-mesh): 45 s on 4 vCPUs (Intel Xeon)."]}}